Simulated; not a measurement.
{"formula": "Ba2InSb2", "space_group": "Cmc2_1", "property": "Mössbauer parameters", "of": {"nucleus": "121Sb"}, "method": {"name": "r²SCAN+rVV10", "program": "dft", "known_error": "In our tests its isomer shifts missed 16 measured ones by 0.5 mm/s on average, and its quadrupole couplings missed 83 measured ones of various elements, three of them Sb's, by 10% in the median."}, "notes": ["The parameters are for atoms at rest. Velocities are for the γ ray of 37.13 keV. The coupling is eQVzz, for the ground level's tabulated quadrupole moment Q of −543 mb (Stone, IAEA, INDC(NDS)-0833, 2021). A site's number counts its element's sites in the structure's order.", "The isomer shift is against InSb, from the density at the nucleus by a straight line that is fitted to the measured shifts of 16 sites. In our tests that line put InSb itself at +0.47 mm/s, and not at zero. How well it ranks similar crystals hasn't been tested.", "Spin–orbit coupling is left out, which can move the gradients at and beside In and Sb. In our tests it moved some heavy elements' by next to nothing, and Bi's in Bi₂Se₃ by over half."], "structure": {"cell": {"a": 4.783, "b": 17.908, "c": 9.274}, "sites": [["Ba", "4a", 0, 0.0375, 0], ["Ba", "4a", 0, 0.1981, 0.3616], ["In", "4a", 0, 0.408, 0.145], ["Sb", "4a", 0, 0.1758, 0.7361], ["Sb", "4a", 0, 0.4451, 0.786]], "relaxed_in": "r²SCAN+rVV10", "starting_structure": "a calculated one from the Alexandria database"}, "values": {"sites": {"Sb1": {"isomer_shift_mm_per_s": 0.23, "quadrupole_coupling_mm_per_s": 9.43, "Vzz_1e21_V_per_m2": -21.5, "asymmetry": 0.62, "Vzz_axis": "at 85° to its shortest bond (to In)"}, "Sb2": {"isomer_shift_mm_per_s": 0.16, "quadrupole_coupling_mm_per_s": -13.54, "Vzz_1e21_V_per_m2": 30.9, "asymmetry": 0.41, "Vzz_axis": "at 20° to its shortest bond (to In)"}}, "mean_isomer_shift_mm_per_s": 0.19}, "ground_state": {"method": "r²SCAN+rVV10", "program": "dft", "energy_above_hull_meV_per_atom": 85, "magnetic_order": "none"}, "notes_on_the_results": {"notes": ["By Löwdin's projections, Sb1's valence shell holds 1.53 s and 3.77 p electrons, of which the p orbital along the axis of Vzz holds 1.42 electrons, and the two across it 1.17 each on average; Sb2's valence shell holds 1.55 s and 3.76 p electrons, of which the p orbital along the axis of Vzz holds 1.03 electrons, and the two across it 1.36 each on average. These counts move charge from anions to cations, so they compare only between sites with like neighbours, and to about 0.03 electron. In our tests such counts followed large changes of a gradient, but not always those of about 10%. In a few test crystals an s electron was worth about −19 mm/s of shift, and a p electron +1."]}, "run_times": {"this_property": ["r²SCAN+rVV10 single point with electric field gradients, 2 runs (10 atoms): 39 s (540 k-points) and 55 s (1,120 k-points) on 16 vCPUs.", "r²SCAN+rVV10 single point (10 atoms, 270 k-points): 31 s on 16 vCPUs (AMD EPYC).", "Together these used 33 vCPU-minutes."]}}